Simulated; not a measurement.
{"material": "Y2Rh3Ge", "structure_type": "space group R-3m", "space_group": "R-3m (166)", "method": "Plane-wave PAW DFT, on a perfect, fully ordered crystal. r²SCAN, PBEsol and RPBE each relaxed it at 0 K within its space group, and searched its primitive cell for a lower electronic or magnetic state. Each keeps its own lattice. The main method is r²SCAN, whose lattice and moments any further method takes, with no such search. Spin–orbit coupling is left out unless it's named. Each film or square line is a flawless single crystal at 295 K, with the bulk's bands, and with walls that are assumed to scatter every electron diffusely. Grain boundaries, liners, surface states and confinement are left out, so the narrowest widths only show that model's limit. It's solved in the relaxation-time approximation, in which each state takes the transport time of the nearest patch of the Fermi surface in the bulk's full Boltzmann solution for scattering by phonons. A mean is over 192 evenly spread orientations, as for long grains in series.", "lab_check": "This model passed its lab check on elemental metals' films. With diffuse faces the main method differed from 16 measured rises in resistivity of thin single-crystal films, of 6 elemental metals and nearly all from one laboratory, by 39% on average (12 too low), where our limit for passing is 50%, and gave about half of the one magnet's. It differed from 12 less certain values by a factor of 1.5 on average. An earlier study of this model missed a stricter limit on more films. Lines are unchecked. No compound has a firm check.", "conventional_cell_by_method": {"r²SCAN": {"a_A": 5.5703, "c_A": 11.826}, "PBEsol": {"a_A": 5.514, "c_A": 11.7944}, "RPBE": {"a_A": 5.6405, "c_A": 12.0252}}, "primitive_cell_in_r²SCAN": {"vectors_A": [[2.7852, 1.608, 3.942], [-2.7852, 1.608, 3.942], [0.0, -3.216, 3.942]], "fractional_sites": [["Y", 0.3707, 0.3707, 0.3707], ["Y", 0.6293, 0.6293, 0.6293], ["Rh", 0.0, 0.0, 0.5], ["Rh", 0.5, 0.0, 0.0], ["Rh", 0.0, 0.5, 0.0], ["Ge", 0.0, 0.0, 0.0]]}, "largest_difference_from_a_fuller_solution_on_the_Cartesian_axes_at_5_to_20_nm_percent": {"r²SCAN": 1.3, "PBEsol": 1.2, "RPBE": 1.5, "r²SCAN with spin–orbit coupling": 1.4}, "widths_nm": [2, 3, 4, 5, 7, 10, 15, 20, 30, 50], "mean_resistivity_uohm_cm": {"r²SCAN": {"bulk": 31.9, "film": [73.2, 60.4, 53.6, 49.3, 44.3, 40.4, 37.4, 35.9, 34.5, 33.4], "line": [117.0, 89.3, 75.0, 66.3, 56.2, 48.6, 42.8, 39.9, 37.1, 34.9]}, "PBEsol": {"bulk": 31.2, "film": [71.9, 59.2, 52.5, 48.3, 43.4, 39.6, 36.6, 35.1, 33.7, 32.7], "line": [115.0, 87.7, 73.6, 65.0, 55.1, 47.7, 41.9, 39.0, 36.3, 34.1]}, "RPBE": {"bulk": 35.4, "film": [78.7, 65.2, 58.0, 53.6, 48.3, 44.3, 41.1, 39.6, 38.1, 36.9], "line": [125.0, 95.2, 80.2, 71.2, 60.7, 52.8, 46.7, 43.7, 40.7, 38.5]}, "r²SCAN with spin–orbit coupling": {"bulk": 32.8, "film": [74.6, 61.6, 54.7, 50.4, 45.3, 41.4, 38.4, 36.9, 35.4, 34.3], "line": [119.0, 90.8, 76.3, 67.5, 57.3, 49.7, 43.7, 40.8, 38.0, 35.8]}}, "least_and_most_of_the_orientations_tried_in_r²SCAN_uohm_cm": {"film": {"5 nm": [22.2, 68.2], "10 nm": [19.2, 53.3], "20 nm": [17.7, 45.9]}, "line": {"5 nm": [27.6, 87.1], "10 nm": [21.8, 62.5], "20 nm": [18.9, 50.4]}}, "by_top_face_in_r²SCAN_uohm_cm": {"(0001), with the current along [11-20]": {"film": {"5 nm": 64.2, "10 nm": 51.7, "20 nm": 45.3}, "line": {"5 nm": 86.5, "10 nm": 62.0, "20 nm": 50.2}}, "(0001), with the current at right angles to [11-20]": {"film": {"5 nm": 64.2, "10 nm": 51.7, "20 nm": 45.3}, "line": {"5 nm": 81.2, "10 nm": 60.2, "20 nm": 49.5}}, "(10-10), with the current along [-12-10]": {"film": {"5 nm": 60.8, "10 nm": 50.0, "20 nm": 44.5}, "line": {"5 nm": 86.6, "10 nm": 62.1, "20 nm": 50.2}}, "(10-10), with the current at right angles to [-12-10]": {"film": {"5 nm": 22.2, "10 nm": 19.2, "20 nm": 17.7}, "line": {"5 nm": 27.6, "10 nm": 21.8, "20 nm": 18.9}}, "(11-20), with the current along [1-10-1]": {"film": {"5 nm": 35.9, "10 nm": 30.9, "20 nm": 28.2}, "line": {"5 nm": 50.8, "10 nm": 38.2, "20 nm": 31.7}}, "(11-20), with the current at right angles to [1-10-1]": {"film": {"5 nm": 41.6, "10 nm": 36.1, "20 nm": 33.2}, "line": {"5 nm": 61.1, "10 nm": 45.3, "20 nm": 37.5}}, "(10-11), with the current along [01-1-1]": {"film": {"5 nm": 38.8, "10 nm": 32.2, "20 nm": 28.8}, "line": {"5 nm": 51.0, "10 nm": 38.4, "20 nm": 31.9}}, "(10-11), with the current at right angles to [01-1-1]": {"film": {"5 nm": 52.7, "10 nm": 43.0, "20 nm": 38.1}, "line": {"5 nm": 73.8, "10 nm": 53.1, "20 nm": 43.0}}}, "mean_resistivity_of_a_10_nm_line": {"range_across_methods_as_percent_of_their_mean": 10.0, "over_copper's_in_the_same_functional": {"r²SCAN": 5.99, "PBEsol": 5.94, "RPBE": 6.08, "r²SCAN with spin–orbit coupling": 6.11}}, "mean_resistivity_of_a_5_nm_line": {"range_across_methods_as_percent_of_their_mean": 9.0, "over_copper's_in_the_same_functional": {"r²SCAN": 4.57, "PBEsol": 4.53, "RPBE": 4.61, "r²SCAN with spin–orbit coupling": 4.65}}, "run_times": ["r²SCAN relaxation of the crystal, with a search for lower electronic states, in the DFT code (6 atoms): 70 s on 32 vCPUs (AMD EPYC).", "PBEsol relaxation of the crystal, with a search for lower electronic states, in the DFT code (6 atoms): 96 s on 32 vCPUs (Intel Xeon).", "RPBE relaxation of the crystal, with a search for lower electronic states, in the DFT code (6 atoms): 88 s on 32 vCPUs (Intel Xeon).", "r²SCAN phonons and phonon-limited resistivity, in the DFT code (6 atoms): 825 s on 32 vCPUs (AMD EPYC 9755).", "PBEsol phonons and phonon-limited resistivity, in the DFT code (6 atoms): 466 s on 32 vCPUs (Intel Xeon).", "RPBE phonons and phonon-limited resistivity, in the DFT code (6 atoms): 737 s on 32 vCPUs (AMD EPYC 9755).", "r²SCAN with spin–orbit coupling phonons and phonon-limited resistivity, in the DFT code (6 atoms): 4,395 s on 32 vCPUs (Intel Xeon)."]}